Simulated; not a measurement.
{"material": "amorphous SiO₂/largely crystalline HfO₂ with an oxide layer of 50% Ce and 50% Te", "family": "dipole layers between amorphous silica and largely crystalline hafnia", "design": {"dopant": "Ce", "codopant": "Te", "share": 50}, "added_cations_1e14_per_cm2": {"Ce": 3.63, "Te": 3.63}, "method": "Learned potentials made this structure. NEP89 quenched the two films, and PET-MAD relaxed them, and then, with every mass set to 25 u, melted the middle of the stack at 5000 K, held it at 3200 K for 4.5 ps, cooled it to 1400 K in 9 ps and then to 100 K, and relaxed it. r²SCAN at 500 eV (PAW, Γ point, dipole correction) then relaxed it for up to 12 steps, towards 0.12 eV/Å. Atoms tagged 0 stayed where the potentials put them, and those tagged 2 moved as one body. The undoped stacks' and crystalline oxides' values were calculated beforehand in the DFT code, with the same PAW files. A threshold shift is the vacuum step of a blank, which is the same stack with a layer of HfO₂, less this stack's.", "check_against_measurements": "This method missed its check: for six elements, differences between mean shifts were 0.32 V off, where 0.25 was allowed and predicting no change gives 0.44. That supports a large change's direction, and not its size. The other quantities are unchecked. No measured shift was compared for Ce. No measured shift was compared for Te.", "limits": "There is no silicon channel, gate metal or fixed charge, and the layer was put at the interface by hand. The potentials have no explicit long-range electrostatics. PET-MAD's energies favour large dipoles more than r²SCAN's do, so it probably exaggerates differences between layers. The slab's free faces can set its gap. The melt's height is fixed by an assumed volume for each oxide, which the added thickness mostly repeats.", "note": "This is one small glass. Its step scatters from glass to glass by 0.6 to 1.2 V, depending on the layer, so only the mean of many is a prediction. A state's shares are as the DFT code divides it among the atoms, and another division would give other shares.", "zero_of_the_shifts": "The blank only adds HfO₂ to HfO₂, which should shift nothing, yet its vacuum step lies 0.26 ± 0.05 V from that of the stack with no layer, for an unknown cause. So the zero of these shifts is unsure by about that much, and those from the blank were mostly more negative than the measured ones.", "threshold_shift_of_all_cells_V": {"mean": -0.607, "standard_error": 0.07, "cells": 121, "mean_from_the_stack_with_no_layer": -0.352}, "r2SCAN": {"vacuum_step_hafnia_less_silica_eV": 0.702, "slab_gap_eV": 0.224, "highest_filled_state_shares": {"O": 0.9, "Si": 0.0, "Hf": 0.04, "Te": 0.05, "Ce": 0.01}, "lowest_empty_state_shares": {"O": 0.03, "Si": 0.0, "Hf": 0.0, "Te": 0.0, "Ce": 0.97}, "threshold_shift_V": -1.668, "largest_force_left_eV_per_angstrom": 0.11, "dopants": {"Ce": {"effective_coordination_number": 4.59, "oxygen_bond_angstrom": 2.179, "share_of_its_oxygens_on_Si": 0.43, "share_of_its_oxygens_on_Hf": 0.71}, "Te": {"effective_coordination_number": 3.33, "oxygen_bond_angstrom": 1.92, "share_of_its_oxygens_on_Si": 0.46, "share_of_its_oxygens_on_Hf": 0.54}}, "Si_O_Si_bridges": 39, "oxygens_on_one_Si": 19, "O_O_bonds": 0}, "HSE06_on_that_structure": {"vacuum_step_hafnia_less_silica_eV": 0.721, "slab_gap_eV": 1.635}, "structure_from_the_learned_potentials": {"cell_angstrom": [10.5, 10.5, 30.0], "elements": "O Si Si Si O O O Si O O O O O O O Si O O Si Si O O Si O O Si O O Si O Si O Si O Si O O O Si O O O O O Si Si O O O Si O O O O Si O O Si O O O O O Si O Si O Si Si Si O O O O Hf O O O Hf Hf O Hf O Hf Hf O O Hf O O O O Hf O O O O Hf Hf O O O Hf O O Hf O O O O Hf O Hf Hf O O Hf Hf Hf O O O O O O O O O Hf O O Hf Hf Hf Hf O O O O Hf O O O O O Te O O Ce Ce O O O Te O Ce O O O O O Ce O O O Te Te O", "tags": "000101011001010100111011011100010111100000010000100101010111101011000101121212111112222212121112122222221121222112121211212212111121221211222111111111111111111111111111", "positions_angstrom": [[7.743, 0.365, 5.637], [9.655, 6.299, 8.255], [7.18, 1.645, 6.512], [2.57, 2.789, 16.318], [1.966, 5.513, 5.839], [2.446, 3.268, 9.752], [10.245, 7.582, 7.47], [2.191, 9.418, 10.382], [2.236, 0.505, 10.781], [6.762, 8.245, 5.442], [7.498, 1.3, 8.09], [0.587, 2.332, 11.178], [8.402, 5.485, 7.605], [10.196, 6.38, 12.024], [0.429, 5.288, 8.177], [9.609, 2.332, 11.775], [3.124, 0.401, 6.863], [3.268, 7.054, 7.601], [8.144, 10.165, 11.462], [6.038, 0.677, 13.294], [3.162, 5.502, 15.23], [9.973, 4.476, 5.885], [9.113, 5.131, 12.637], [4.897, 6.351, 9.741], [5.882, 6.712, 7.43], [9.53, 2.558, 17.624], [7.143, 9.876, 10.168], [7.378, 10.289, 12.859], [1.796, 0.036, 7.733], [5.55, 1.588, 6.312], [4.544, 6.226, 8.188], [8.897, 1.034, 11.053], [3.195, 3.532, 8.28], [9.271, 6.938, 9.703], [8.587, 10.187, 17.253], [9.426, 1.994, 13.384], [4.182, 2.874, 16.083], [1.057, 1.199, 8.628], [6.973, 10.341, 8.639], [4.412, 6.795, 5.303], [4.245, 4.676, 7.805], [9.366, 8.758, 5.451], [4.045, 2.17, 8.388], [9.65, 0.965, 17.233], [7.913, 9.271, 6.031], [8.308, 4.665, 6.208], [7.144, 5.593, 5.404], [2.264, 9.379, 8.778], [9.11, 3.847, 11.561], [2.872, 6.86, 6.023], [5.365, 10.351, 8.281], [10.265, 4.77, 13.856], [7.734, 9.245, 7.68], [6.606, 2.215, 12.976], [6.051, 6.814, 5.818], [1.408, 6.837, 14.32], [7.751, 3.126, 6.182], [10.048, 7.626, 11.036], [8.933, 9.332, 15.906], [3.487, 8.756, 11.029], [7.925, 4.427, 13.836], [1.903, 3.441, 7.268], [6.681, 4.634, 16.986], [0.908, 4.65, 6.744], [4.857, 0.111, 12.35], [4.397, 9.027, 12.346], [0.64, 10.018, 6.762], [0.274, 8.526, 6.271], [4.538, 0.976, 7.43], [1.63, 1.856, 10.052], [1.712, 7.989, 5.633], [8.936, 8.738, 11.521], [5.323, 3.022, 18.796], [1.995, 5.916, 22.876], [6.961, 4.251, 19.14], [9.968, 2.421, 22.669], [0.612, 7.637, 21.005], [1.996, 9.417, 22.879], [4.505, 2.571, 20.575], [4.488, 5.975, 20.618], [7.243, 7.457, 17.143], [9.732, 5.89, 20.515], [3.376, 7.768, 20.454], [3.461, 9.415, 24.276], [6.126, 0.672, 23.174], [7.241, 2.424, 22.877], [4.713, 5.922, 22.692], [6.126, 7.67, 23.175], [5.763, 0.654, 14.841], [4.756, 0.669, 24.649], [2.275, 1.321, 16.969], [7.571, 4.172, 24.693], [9.883, 9.337, 20.443], [5.856, 4.199, 21.01], [5.866, 9.201, 18.91], [7.238, 9.422, 22.879], [8.706, 9.262, 18.608], [3.461, 2.415, 24.276], [8.718, 2.421, 24.257], [10.01, 7.671, 24.624], [7.57, 0.673, 24.692], [9.966, 5.92, 22.669], [3.46, 5.916, 24.274], [4.713, 9.421, 22.693], [3.316, 4.259, 21.005], [1.708, 0.681, 18.84], [2.313, 7.665, 24.693], [7.828, 6.697, 14.858], [2.313, 4.166, 24.692], [4.756, 7.667, 24.65], [0.881, 0.666, 23.157], [8.455, 5.814, 18.657], [1.926, 7.473, 19.057], [0.881, 4.166, 23.154], [3.251, 5.633, 19.033], [2.313, 0.665, 24.697], [8.471, 5.631, 16.598], [8.718, 5.92, 24.257], [1.888, 4.127, 19.485], [0.878, 9.271, 18.927], [10.011, 4.167, 24.625], [0.518, 4.164, 21.038], [10.008, 0.67, 24.625], [4.756, 4.169, 24.65], [5.901, 7.676, 21.036], [4.714, 2.422, 22.693], [5.441, 0.762, 21.025], [3.448, 10.308, 19.129], [4.703, 9.424, 20.465], [5.744, 8.117, 12.142], [1.996, 2.414, 22.878], [7.153, 7.731, 19.188], [0.88, 7.667, 23.154], [8.717, 9.42, 24.257], [3.033, 7.792, 15.404], [7.24, 5.921, 22.878], [2.366, 3.941, 17.456], [8.536, 0.392, 20.748], [7.571, 7.67, 24.691], [6.126, 4.171, 23.175], [9.966, 9.42, 22.669], [8.409, 4.293, 20.677], [0.638, 0.598, 20.803], [2.678, 2.215, 19.762], [8.21, 2.681, 18.586], [1.738, 4.922, 13.945], [3.663, 8.591, 13.665], [5.82, 6.029, 19.059], [4.969, 0.552, 16.962], [6.72, 7.062, 10.679], [7.771, 5.969, 11.981], [4.188, 9.435, 16.262], [0.878, 8.5, 10.777], [10.3, 8.11, 15.008], [7.106, 0.296, 17.104], [9.32, 2.236, 20.616], [9.396, 3.72, 16.519], [1.652, 3.234, 15.02], [10.101, 6.835, 16.396], [1.316, 9.008, 15.623], [0.671, 5.854, 19.084], [4.437, 5.056, 17.029], [0.299, 2.639, 18.69], [2.792, 7.35, 17.325], [5.083, 6.915, 15.643], [6.607, 8.014, 15.435], [7.904, 2.66, 14.371], [8.606, 7.644, 20.606]]}, "structure_after_r2SCAN": {"cell_angstrom": [10.5, 10.5, 30.0], "elements": "O Si Si Si O O O Si O O O O O O O Si O O Si Si O O Si O O Si O O Si O Si O Si O Si O O O Si O O O O O Si Si O O O Si O O O O Si O O Si O O O O O Si O Si O Si Si Si O O O O Hf O O O Hf Hf O Hf O Hf Hf O O Hf O O O O Hf O O O O Hf Hf O O O Hf O O Hf O O O O Hf O Hf Hf O O Hf Hf Hf O O O O O O O O O Hf O O Hf Hf Hf Hf O O O O Hf O O O O O Te O O Ce Ce O O O Te O Ce O O O O O Ce O O O Te Te O", "tags": "000101011001010100111011011100010111100000010000100101010111101011000101121212111112222212121112122222221121222112121211212212111121221211222111111111111111111111111111", "positions_angstrom": [[7.743, 0.365, 5.637], [9.655, 6.299, 8.255], [7.18, 1.645, 6.512], [2.384, 3.112, 16.483], [1.966, 5.513, 5.839], [2.443, 3.274, 9.743], [10.245, 7.582, 7.47], [2.155, 9.442, 10.39], [2.194, 0.531, 10.782], [6.762, 8.245, 5.442], [7.498, 1.3, 8.09], [0.53, 2.376, 11.136], [8.402, 5.485, 7.605], [10.161, 6.422, 11.998], [0.429, 5.288, 8.177], [9.57, 2.406, 11.782], [3.124, 0.401, 6.863], [3.268, 7.054, 7.601], [8.103, 10.217, 11.486], [6.004, 0.748, 13.336], [2.869, 5.845, 15.464], [9.973, 4.476, 5.885], [9.065, 5.208, 12.653], [4.87, 6.391, 9.74], [5.882, 6.712, 7.43], [9.319, 2.994, 17.792], [7.115, 9.915, 10.176], [7.327, 10.318, 12.875], [1.796, 0.036, 7.733], [5.55, 1.588, 6.312], [4.544, 6.226, 8.188], [8.851, 1.089, 11.08], [3.195, 3.532, 8.28], [9.246, 6.964, 9.681], [8.414, 10.608, 17.352], [9.394, 2.102, 13.393], [4.005, 3.145, 16.24], [1.057, 1.199, 8.628], [6.973, 10.341, 8.639], [4.412, 6.795, 5.303], [4.245, 4.676, 7.805], [9.366, 8.758, 5.451], [4.045, 2.17, 8.388], [9.434, 1.418, 17.371], [7.913, 9.271, 6.031], [8.308, 4.665, 6.208], [7.144, 5.593, 5.404], [2.264, 9.379, 8.778], [9.084, 3.928, 11.551], [2.872, 6.86, 6.023], [5.365, 10.351, 8.281], [10.126, 4.939, 13.925], [7.734, 9.245, 7.68], [6.606, 2.26, 12.951], [6.051, 6.814, 5.818], [1.149, 7.13, 14.39], [7.751, 3.126, 6.182], [10.005, 7.667, 11.024], [8.808, 9.788, 15.989], [3.434, 8.798, 11.088], [7.797, 4.506, 13.712], [1.903, 3.441, 7.268], [6.532, 5.047, 17.181], [0.908, 4.65, 6.744], [4.822, 0.166, 12.385], [4.317, 9.1, 12.423], [0.64, 10.018, 6.762], [0.274, 8.526, 6.271], [4.538, 0.976, 7.43], [1.6, 1.878, 10.054], [1.712, 7.989, 5.633], [8.898, 8.789, 11.498], [5.066, 3.644, 18.956], [1.796, 6.424, 23.034], [6.808, 4.76, 19.362], [9.769, 2.928, 22.827], [0.415, 8.123, 21.158], [1.797, 9.924, 23.037], [4.303, 3.08, 20.751], [4.296, 6.477, 20.753], [7.052, 7.901, 17.249], [9.556, 6.381, 20.688], [3.199, 8.252, 20.603], [3.263, 9.923, 24.434], [5.927, 1.18, 23.332], [7.042, 2.931, 23.035], [4.515, 6.429, 22.85], [5.927, 8.178, 23.333], [5.717, 0.81, 14.872], [4.558, 1.177, 24.807], [2.047, 1.665, 17.133], [7.373, 4.68, 24.851], [9.664, 9.827, 20.608], [5.675, 4.686, 21.18], [5.655, 9.676, 19.014], [7.04, 9.929, 23.038], [8.513, 9.698, 18.713], [3.263, 2.922, 24.434], [8.52, 2.928, 24.415], [9.812, 8.178, 24.782], [7.371, 1.181, 24.85], [9.768, 6.427, 22.827], [3.262, 6.423, 24.432], [4.514, 9.928, 22.851], [3.117, 4.776, 21.145], [1.521, 1.138, 19.045], [2.115, 8.172, 24.851], [7.527, 6.844, 15.012], [2.115, 4.673, 24.85], [4.558, 8.174, 24.808], [0.683, 1.173, 23.315], [8.281, 6.286, 18.826], [1.708, 7.973, 19.242], [0.683, 4.673, 23.312], [3.075, 6.123, 19.128], [2.114, 1.172, 24.855], [8.326, 6.024, 16.789], [8.52, 6.427, 24.415], [1.708, 4.618, 19.627], [0.651, 9.765, 19.104], [9.813, 4.675, 24.783], [0.34, 4.66, 21.185], [9.81, 1.178, 24.783], [4.558, 4.676, 24.809], [5.722, 8.191, 21.167], [4.516, 2.93, 22.852], [5.239, 1.269, 21.144], [3.254, 10.745, 19.276], [4.528, 9.914, 20.615], [5.66, 8.168, 12.2], [1.797, 2.922, 23.037], [6.961, 8.216, 19.316], [0.682, 8.174, 23.313], [8.518, 9.927, 24.415], [2.778, 8.072, 15.544], [7.042, 6.428, 23.036], [2.217, 4.269, 17.627], [8.344, 0.874, 20.856], [7.373, 8.178, 24.849], [5.927, 4.679, 23.333], [9.768, 9.928, 22.827], [8.234, 4.788, 20.872], [0.448, 1.081, 20.979], [2.498, 2.686, 19.944], [8.009, 3.159, 18.764], [1.59, 5.23, 14.104], [3.592, 8.682, 13.744], [5.665, 6.508, 19.224], [4.795, 0.809, 17.06], [6.63, 7.156, 10.738], [7.757, 6.098, 11.962], [4.055, 9.689, 16.29], [0.83, 8.542, 10.746], [10.062, 8.523, 15.056], [6.933, 0.715, 17.197], [9.158, 2.728, 20.784], [9.22, 4.15, 16.677], [1.491, 3.556, 15.178], [9.887, 7.279, 16.459], [1.122, 9.407, 15.512], [0.486, 6.331, 19.238], [4.33, 5.278, 17.233], [0.094, 3.088, 18.848], [2.408, 7.942, 17.454], [4.835, 7.158, 15.862], [6.342, 8.213, 15.532], [7.854, 2.781, 14.343], [8.41, 8.129, 20.744]]}, "run_times": ["melt and quench of 2 cells with the learned potential PET-MAD, 64 runs (168 atoms): 3,313 to 7,117 s each on 4 vCPUs (AMD EPYC).", "r²SCAN relaxation, 127 runs (168 atoms): 425 to 18,325 s each on 16 vCPUs (AMD EPYC, Intel Xeon).", "HSE06 single point, 4 runs (168 atoms): 764 to 3,109 s each on 16 vCPUs (AMD EPYC, Intel Xeon)."]}